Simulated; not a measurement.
{"formula": "AgAuTe4", "space_group": "P2/c", "property": "the optical frequencies, with the atoms that move in each", "method": {"name": "lattice dynamics at Γ, starting from the crystal as relaxed in revPBE", "program": "our DFT code", "run_in": "revPBE", "as_run": ["Our DFT code calculated the vibrations at Γ by perturbation theory in revPBE, for the relaxed crystal."], "in_general": "The harmonic frequencies at the zone centre of the primitive cell are calculated in the ground state's own method and magnetic order, for a metal or an insulator. They leave out the longitudinal shift, anharmonicity and the rest of the zone, so they can't show that a crystal is stable. Against 15 or more crystals' measurements, r²SCAN's and HSE06's highest frequency was typically 2 or 3% off, more if soft. Our DFT code gives the force constants, or VASP the forces on displaced atoms, from which our own scripts take them. The scripts impose the crystal's symmetry and the acoustic sum rule, and find the modes."}, "notes": ["Our DFT code calculated the vibrations at Γ by perturbation theory in revPBE, for the relaxed crystal."], "structure": {"cell": {"a": 9.156, "b": 4.751, "c": 10.333, "beta": 123.69}, "sites": [["Ag", "2e", 0, 0.0217, 0.25], ["Au", "2b", 0.5, 0.5, 0], ["Te", "4g", 0.2064, 0.4579, 0.2078], ["Te", "4g", 0.3047, 0.1179, 0.0421]], "relaxed_in": "revPBE", "starting_structure": "a measured one from the Crystallography Open Database"}, "values": {"lowest_optical_vibration_at_Γ_in_cm⁻¹": 37, "highest_vibration_at_Γ_without_the_longitudinal_shift_in_cm⁻¹": 161}, "notes_on_the_results": {"notes": ["Optical vibrations at Γ in cm⁻¹, each with the element that has the largest share of its kinetic energy: 37 (89% Te), 38 (81% Ag), 41 (47% Te), 45 (51% Ag), 45 (83% Ag), 46 (39% Te), 47 (43% Te), 50 (100% Te), 54 (68% Te), 54 (49% Te), 61 (64% Au), 66 (44% Te), 66 (54% Te), 73 (86% Te), 75 (84% Te), 84 (82% Te), 87 (61% Te), 91 (99% Te), 103 (95% Te), 107 (99% Te), 110 (99% Te), 117 (100% Te), 119 (92% Te), 130 (51% Ag), 134 (56% Te), 142 (97% Te), 143 (72% Te), 144 (93% Te), 148 (100% Te), 151 (58% Te), 152 (79% Te), 160 (52% Au), 161 (53% Au).", "Each element's frequency in cm⁻¹, if one of its atoms moved in every primitive cell, all in step, with the other atoms held, as a root mean square over sites and directions: Ag 73, Au 101 and Te 102. The root mean square of all the frequencies at Γ, with the three acoustic ones as zero, is 98 cm⁻¹."]}, "run_times": {"this_calculation": ["Our DFT code, revPBE DFPT Γ-point phonons with their ground state (12 atoms, 270 k-points): 32 min on 16 vCPUs (Intel Xeon)."]}}